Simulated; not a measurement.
{"formula": "C9H11Br2NO5", "space_group": "P-1", "property": "Bader charges", "method": {"name": "r²SCAN+rVV10, with Bader's analysis of the density", "program": "our DFT code", "known_error": "In our tests on over 100 crystals, our DFT code's and VASP's mean charges of an element differed by 0.01 e in the median, and by about 0.3 e at most, in perchlorates, where our DFT code's match a calculation with all the electrons."}, "notes": ["Sites are numbered by element in the order of the structure's list, and are given only where an element's atoms differ by 0.05 e or more.", "A Bader charge is not an oxidation state: in a salt it's usually smaller, and in an alloy it also counts how the atoms share the space.", "Our own script averages the atoms' charges, and gives any maximum of the density on a bond between two like atoms of a non-metal or metalloid to those atoms.", "The remaining notes are on the crystal's structure and ground state.", "In a crystal of molecules, the gap in r²SCAN+rVV10 was typically 35 to 45% narrower than by G₀W₀ in our tests."], "structure": {"cell": {"a": 6.574, "b": 7.571, "c": 12.126, "alpha": 87.52, "beta": 81.21, "gamma": 69.87}, "sites": [["C", "2i", 0.0001, 0.2851, 0.1742], ["C", "2i", 0.1123, 0.4549, 0.682], ["C", "2i", 0.1503, 0.5164, 0.7957], ["C", "2i", 0.1973, 0.2412, 0.6825], ["C", "2i", 0.2011, 0.0747, 0.0292], ["C", "2i", 0.2907, 0.4956, 0.5981], ["C", "2i", 0.3974, 0.4903, 0.7744], ["C", "2i", 0.4483, 0.1905, 0.6729], ["C", "2i", 0.4788, 0.3865, 0.6626], ["H", "2i", 0.0564, 0.48, 0.3327], ["H", "2i", 0.1214, 0.426, 0.8646], ["H", "2i", 0.1306, 0.1782, 0.755], ["H", "2i", 0.1428, 0.962, 0.0622], ["H", "2i", 0.2225, 0.0759, 0.9386], ["H", "2i", 0.2673, 0.6448, 0.5891], ["H", "2i", 0.3075, 0.433, 0.5164], ["H", "2i", 0.3548, 0.0588, 0.0583], ["H", "2i", 0.3238, 0.9836, 0.2458], ["H", "2i", 0.3552, 0.6227, 0.3719], ["H", "2i", 0.4675, 0.8881, 0.4041], ["O", "2i", 0.0431, 0.2562, 0.065], ["O", "2i", 0.0748, 0.1688, 0.2431], ["O", "2i", 0.2746, 0.6629, 0.1556], ["O", "2i", 0.4253, 0.3654, 0.9561], ["O", "2i", 0.4815, 0.9142, 0.2329], ["N", "2i", 0.4738, 0.6131, 0.1329], ["Br", "2i", 0.1138, 0.1407, 0.5555], ["Br", "2i", 0.455, 0.7301, 0.7665]], "relaxed_in": "r²SCAN+rVV10", "starting_structure": "a measured one from the Crystallography Open Database"}, "values": {"mean_charges_e": {"C": 0.32, "H": 0.12, "O": -0.9, "N": 0.5, "Br": -0.1}, "charges_of_unlike_sites_e": {"C1": 1.68, "C2": 0.05, "C3": 0.01, "C4": -0.02, "C5": 0.4, "C6": -0.02, "C7": 0.21, "C8": 0.56, "C9": 0.02, "H1": 0.07, "H2": 0.11, "H3": 0.09, "H4": 0.08, "H5": 0.07, "H6": 0.05, "H7": 0.03, "H8": 0.07, "H9": 0.64, "H10": 0.07, "H11": 0.06, "O1": -1.14, "O2": -1.24, "O3": -0.49, "O4": -0.46, "O5": -1.19, "Br1": -0.17, "Br2": -0.04}, "mean_basin_volumes_Å3": {"C": 7.0, "H": 5.7, "O": 15.6, "N": 5.9, "Br": 34.8}}, "ground_state": {"method": "r²SCAN+rVV10", "program": "our DFT code", "energy_above_hull_meV_per_atom": 372, "magnetic_order": "none"}, "run_times": {"this_property": ["Our DFT code, r²SCAN+rVV10 single point with Bader charges (56 atoms, 80 k-points): 35 s on 16 vCPUs (AMD EPYC)."]}}